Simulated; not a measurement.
{"formula": "NiSi", "space_group": "Pnma", "property": "orbital make-up of the electronic states", "method": {"name": "r²SCAN, with Löwdin's projections of the states", "program": "our DFT code", "known_error": "In our tests on 61 crystals, our DFT code and VASP agreed within 0.05 eV on a centre and 1 point on a share nine times in ten, but another choice of orbitals often changes a share by 10 to 60% of itself, and typically moves a centre by 0.1 eV, or by 0.3 for an early metal's d and 0.7 for a metal's p."}, "notes": ["Our DFT code projects the states on free atoms' orbitals, made orthogonal by Löwdin's method, and our own script averages over energy, so counts and shares are approximate.", "A shell's centre is the mean energy of the middle 80% of its filled states, over all its element's atoms, and its marks are the means around their 10% and 90% points. Its count includes its share of the bonds, so a formally empty shell has one too.", "Energies are from the Fermi level, and states are counted down to −12 eV, or −17 for Si 3p. A shell may have gaps between its marks, so its centre is a mean and needn't be a level. Weight in a distant band can pull a mark far out, and the centre too.", "Densities of states are of both spins, and are converged to about 5%, except beside narrow peaks and in dips. Those at the Fermi level are averaged over about 0.1 eV, so beside a steep edge they take in its tail.", "The rest of the states lies in shells that aren't named, such as most elements' outer s, or in no orbital, as between the atoms. Most metals' empty p shells aren't projected on, so their neighbours' counts and shares take in part of that weight."], "caution": "The crystal's structure or ground state is in some doubt; see the notes after the results.", "values": {"filled_shells": {"Ni 3d": {"electrons_per_atom": 8.9, "centre_eV": -3.09, "lower_mark_eV": -4.9, "upper_mark_eV": -1.7}, "Si 3p": {"electrons_per_atom": 2.9, "centre_eV": -4.78, "lower_mark_eV": -9.4, "upper_mark_eV": -1.5}}, "states_at_the_fermi_level_per_eV_per_atom": 0.25, "mean_states_per_eV_per_atom_in_ranges_from_the_fermi_level": {"−1.5 to 0 eV": 0.32, "−0.3 to 0 eV": 0.24, "0 to 0.3 eV": 0.27, "0 to 1.5 eV": 0.31}, "shares_at_the_fermi_level_percent": {"Ni 3d": 50, "Si 3p": 35, "the rest": 15}, "states_at_the_fermi_level_per_eV_per_atom_of_its_element": {"Ni 3d": 0.25, "Si 3p": 0.17}}, "structure": {"cell": {"a": 5.105, "b": 3.353, "c": 5.559}, "sites": [["Ni", "4c", 0.0079, 0.25, 0.1888], ["Si", "4c", 0.1787, 0.25, 0.584]], "relaxed_in": "r²SCAN", "starting_structure": "a measured one from the Crystallography Open Database"}, "ground_state": {"method": "r²SCAN", "program": "our DFT code", "energy_above_hull_meV_per_atom": 0, "magnetic_order": "none"}, "notes_on_the_results": {"notes": ["Within 1.5 eV of the Fermi level the density of states, per eV and atom and averaged over about 0.1 eV, is highest (0.70) at the lower end of that range. Within 1.5 eV of the Fermi level it is lowest (0.24) at −0.15 eV.", "The remaining notes are on the crystal's structure and ground state.", "Learned potentials relaxed some other structures of this formula and put them higher, and DFT didn't calculate them, so one may still be lower."]}, "run_times": {"this_property": ["Our DFT code, r²SCAN single point with density of states (8 atoms, 539 k-points, 3,120-point k-mesh for the density of states): 20 s on 16 vCPUs (Intel Xeon)."]}}